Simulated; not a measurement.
{"property": "hyperfine couplings of a paramagnetic defect, as ESR and ENDOR would see them", "host": "α-Al₂O₃", "formula": "Al2O3", "defect": "F on a site of O next to Mg on a site of Al", "symbol": "F_O–Mg_Al", "charge": -1, "spin_S": "1/2", "method": "Every coupling is calculated by DFT, and not measured, in the plane-wave PAW program VASP 6.6.1 (a patched build), with the tensors as in Szász, Hornos, Marsman and Gali (Phys. Rev. B 88, 075202). Each is under its method's name: the screened hybrid HSE06; DD-PBE0, an unscreened hybrid with a share of 1/ε∞ = 0.322 of exact exchange (with ε∞ from r²SCAN in our DFT code); the meta-GGA r²SCAN; or the GGA PBEsol. With less exact exchange a trapped carrier tends to spread further. The cell has 190 sites, on r²SCAN's lattice from our DFT code, with the Γ point alone, a cutoff of 405 eV and the PAW files Al_GW, F, Mg_pv and O. The starting structure and the spin came from an earlier search over sites, shapes and spins, in r²SCAN and HSE06 in our DFT code. HSE06 relaxed it at that spin, aiming at forces under 0.05 eV/Å. Each method was then made self-consistent at that one structure and spin, from HSE06's orbitals. The contact term includes VASP's perturbative term for the core's polarisation at F and O, which VASP finds with a GGA's potential in every method. It leaves out the frozen core's polarisation at Al and Mg. The calculation is scalar-relativistic, with no spin–orbit coupling, and so has no g shift and no orbital term. It has no vibrations either. Nuclear spins, moments and abundances are from EasySpin's table, after Stone (IAEA INDC(NDS)-0658 and 0650).", "lab_check": "For nuclei other than transition-metal guests' own, the method passed its check against 73 measured couplings of 45 centres: HSE06's median error in a coupling's size was 7%, with 65 within 30%. DD-PBE0's was 7%, r²SCAN's 10% and PBEsol's 19%. HSE06's median error in 16 measured quadrupole couplings' sizes was 8%, and 58 of 71 centres had the point group of their source's model. Signs weren't checked, and many of the measured values were read from abstracts or from others' tables. Another 8 measured centres have no finished calculation.", "known_error": "In tests in HSE06 on a few centres, the largest coupling of the atom with the most spin changed by up to 7% in a cell twice as large (5 centres, in SiC, AlN, Si₃N₄ and HfO₂), by up to 3% with a higher cutoff and finer grids (9 centres), and by under 1% when relaxed further (10). In the first two of those tests, weaker couplings changed by up to 11% and 6%. All of those were at the Γ point. For five more centres in smaller cells of InGaZnO₄, In₂O₃ and ZnO, three of them at a mean-value point, the higher cutoff and finer grids changed none by over 4%. In narrower gaps the spin reaches further, and the errors are larger: for Se⁺ in Si, in PBEsol, 512 sites on a mesh changed the nearest Si's coupling by about 20%, and a weaker one by over a factor of two. Each PAW file was tested on a few small radicals or free ions, against all-electron X2C in PySCF in the same functional, with the coupling's operator by our own code. Each isotope below has VASP's error in a for the worst test with s-like spin, and for the worst with pure p or d spin, whose a comes from polarisation alone, where there was such a test. Those errors are percentages of the all-electron HSE06 value, and a positive one lies on the side away from zero. With p or d spin, much of r²SCAN's and PBEsol's difference from HSE06 in a is this error in the core's treatment, so b and the atoms' spins compare the functionals more fairly. The field gradients weren't tested in that way. Quadrupole couplings of B, Zn, Ga, Ge and In may be somewhat off. Searching 61 defects again, with three times the random moves, found a lower state at 7 of their 183 stable charges (4%).", "definitions": "Couplings are for H = S·A·I, with the state's whole spin S, and include the sign of the isotope's magnetic moment. The isotropic part a is the contact term. The axial part b is half of the dipolar principal value of largest size, so an axial tensor has a + 2b along its axis and a − b across it. At g = 2, 28.0 MHz splits a line by 1 mT. Vzz is the electric field gradient's principal value of largest size, and η is |Vxx − Vyy|/|Vzz|. In the methods other than HSE06, b and Vzz are from the principal values whose axes lie nearest to HSE06's. An atom's spin is the net spin, in electrons, of all the space that is nearer to it than to any other atom, so a vacancy's is shared among its neighbours. The parts by angular momentum are those within its PAW sphere, which misses much of a diffuse orbital and can take in some of a neighbour's. Places are in Å from the defect's middle. They and the axes are in the Cartesian frame of the primitive cell below. A small v is a vacancy.", "notes": ["In the search this charge was never the lowest, at any Fermi level in the gap, so it would be seen only out of equilibrium, as after light or irradiation.", "The quadrupole coupling of Al may be somewhat too small, through its PAW file."], "structure_in_HSE06": {"in_words": "One F lies 0.72 Å from a 4-fold site of O, with 2 Al at 1.73 to 2.25 Å and 1 Mg at 1.94 Å. One Mg lies on a 6-fold site of Al, with 1 F at 1.94 Å and 5 O at 1.95 to 2.16 Å. Those two atoms are 1.94 Å apart.", "atoms_as_element_x_y_z_spin": ["F -0.24 0.91 -0.21 0.16", "Mg 0.24 -0.91 0.21 0.05", "Al 0.34 1.96 -1.46 0.01", "O -0.53 -2.51 -0.60 0.02", "O 2.01 -0.76 -0.59 0.00", "O -1.27 -0.87 1.65 0.01", "O 0.98 -2.22 1.66 0.00", "O 1.07 0.38 1.73 0.00", "Al -2.20 0.44 0.77 0.10", "O 1.99 1.79 -0.61 0.00", "O -1.44 1.96 1.62 0.00", "O -0.48 3.39 -0.58 0.00", "Al -2.17 0.45 -1.92 0.29"]}, "spin_on_all_atoms_by_element": {"HSE06": {"Al": 0.45, "F": 0.16, "Mg": 0.05, "O": 0.34}, "DD-PBE0": {"Al": 0.45, "F": 0.17, "Mg": 0.05, "O": 0.33}, "r²SCAN": {"Al": 0.45, "F": 0.16, "Mg": 0.05, "O": 0.34}, "PBEsol": {"Al": 0.43, "F": 0.14, "Mg": 0.05, "O": 0.38}}, "isotopes": {"¹⁹F": {"I": "1/2", "γ/2π_MHz/T": 40.078, "natural_abundance_percent": 100.0, "tests_on_radicals": {"with s-like spin": {"all_electron_a_in_HSE06_MHz": 999, "VASP's_error_percent": {"HSE06": -1, "r²SCAN": 7, "PBEsol": 0}}, "with pure p spin": {"all_electron_a_in_HSE06_MHz": 153, "VASP's_error_percent": {"HSE06": 32, "r²SCAN": 205, "PBEsol": 59}}, "VASP's_error_in_b_in_HSE06_percent": 1}}, "²⁵Mg": {"I": "5/2", "γ/2π_MHz/T": -2.608, "Q_barn": 0.199, "natural_abundance_percent": 10.0, "tests_on_radicals": {"with s-like spin": {"all_electron_a_in_HSE06_MHz": -177, "VASP's_error_percent": {"HSE06": 0, "r²SCAN": -6, "PBEsol": 0}}, "VASP's_error_in_b_in_HSE06_percent": 1}}, "²⁷Al": {"I": "5/2", "γ/2π_MHz/T": 11.103, "Q_barn": 0.1466, "natural_abundance_percent": 100.0, "tests_on_radicals": {"with s-like spin": {"all_electron_a_in_HSE06_MHz": 640, "VASP's_error_percent": {"HSE06": -1, "r²SCAN": -5, "PBEsol": 0}}, "with pure p spin": {"all_electron_a_in_HSE06_MHz": -118, "VASP's_error_percent": {"HSE06": 4, "r²SCAN": 11, "PBEsol": -4}}, "VASP's_error_in_b_in_HSE06_percent": 0}}, "¹⁷O": {"I": "5/2", "γ/2π_MHz/T": -5.774, "Q_barn": -0.0256, "natural_abundance_percent": 0.038, "tests_on_radicals": {"with s-like spin": {"all_electron_a_in_HSE06_MHz": -275, "VASP's_error_percent": {"HSE06": 3, "r²SCAN": 15, "PBEsol": 6}}, "with pure p spin": {"all_electron_a_in_HSE06_MHz": -58.8, "VASP's_error_percent": {"HSE06": 5, "r²SCAN": 69, "PBEsol": 19}}, "VASP's_error_in_b_in_HSE06_percent": 2}}}, "about_the_shells": "No symmetry was imposed on the runs. The approximate point group has those of the crystal's operations that keep the nearby atoms within 0.07 Å (0.2 Å in a flexible network, if its bonds match), and the main spins and their couplings within 15%, in HSE06 or on a mesh if one was run. Spins and tensors are averaged over it, since the supercell and its k-point often have less symmetry than the defect. Where they split like nuclei by more than that, the group found is too low. A shell is the nuclei of one element that lie about as far from the defect's middle and whose principal values match within about 5% of the largest, by symmetry or by chance. Its values are their mean, and its place, neighbours and axis are those of one of them. Only the defect's own atoms, those with the most spin and the most strongly coupled are given, and none that lies nearly as close to the defect's image in the next cell. The values are for one frozen structure, whose spin can be gathered on fewer atoms than ESR finds. A real centre that hops or tunnels between like distortions shows their average, and one on another of the host's sites may differ.", "approximate_point_group": "C1", "shells": [{"nucleus": "¹⁹F", "count": 1, "role": "the defect's own", "place_Å": "-0.24 0.91 -0.21", "from_the_nearest_atom_with_the_most_spin_Å": 2.62, "neighbours": "1 Al at 1.73 Å and 1 Mg at 1.94 Å", "spin_on_each_atom": {"HSE06": 0.162, "DD-PBE0": 0.166, "r²SCAN": 0.161, "PBEsol": 0.142}, "spin_in_its_sphere_in_HSE06": {"s": 0.016, "p": 0.051}, "isotropic_a_MHz": {"HSE06": 1723, "DD-PBE0": 1758, "r²SCAN": 1706, "PBEsol": 1543}, "core's_part_of_a_in_HSE06_MHz": -59.8, "axial_b_MHz": {"HSE06": 140, "DD-PBE0": 144, "r²SCAN": 141, "PBEsol": 120}, "principal_values_in_HSE06_MHz": [2003, 1587, 1578], "axis_of_b_in_HSE06": "0.74 0.47 0.48"}, {"nucleus": "²⁵Mg", "count": 1, "role": "the defect's own", "place_Å": "0.24 -0.91 0.21", "from_the_nearest_atom_with_the_most_spin_Å": 3.49, "neighbours": "1 F at 1.94 Å and 5 O at 1.95 to 2.16 Å", "spin_on_each_atom": {"HSE06": 0.051, "DD-PBE0": 0.052, "r²SCAN": 0.047, "PBEsol": 0.047}, "spin_in_its_sphere_in_HSE06": {"s": 0.005, "p": 0.004, "d": 0.001}, "isotropic_a_MHz": {"HSE06": -11.3, "DD-PBE0": -10.9, "r²SCAN": -10.1, "PBEsol": -12.7}, "axial_b_MHz": {"HSE06": -0.84, "DD-PBE0": -0.86, "r²SCAN": -0.81, "PBEsol": -0.72}, "principal_values_in_HSE06_MHz": [-13.0, -10.4, -10.4], "axis_of_b_in_HSE06": "0.70 -0.40 0.59", "quadrupole_coupling_eQVzz/h_MHz": {"HSE06": 7.47, "DD-PBE0": 7.39, "r²SCAN": 7.67, "PBEsol": 7.43}, "η_in_HSE06": 0.68}, {"nucleus": "²⁷Al", "count": 1, "role": "the one with the most spin in HSE06", "place_Å": "-2.17 0.45 -1.92", "neighbours": "5 O at 1.83 to 2.04 Å", "spin_on_each_atom": {"HSE06": 0.292, "DD-PBE0": 0.299, "r²SCAN": 0.291, "PBEsol": 0.244}, "spin_in_its_sphere_in_HSE06": {"s": 0.084, "p": 0.065, "d": 0.016}, "isotropic_a_MHz": {"HSE06": 807, "DD-PBE0": 816, "r²SCAN": 788, "PBEsol": 715}, "axial_b_MHz": {"HSE06": 28.0, "DD-PBE0": 29.1, "r²SCAN": 28.1, "PBEsol": 22.0}, "principal_values_in_HSE06_MHz": [863, 779, 778], "axis_of_b_in_HSE06": "0.70 -0.11 0.71", "quadrupole_coupling_eQVzz/h_MHz": {"HSE06": -7.68, "DD-PBE0": -8.2, "r²SCAN": -7.88, "PBEsol": -5.06}, "η_in_HSE06": 0.31}, {"nucleus": "²⁷Al", "count": 1, "place_Å": "-2.20 0.44 0.77", "from_the_nearest_atom_with_the_most_spin_Å": 2.69, "neighbours": "5 O at 1.83 to 2.00 Å", "spin_on_each_atom": {"HSE06": 0.095, "DD-PBE0": 0.096, "r²SCAN": 0.094, "PBEsol": 0.085}, "spin_in_its_sphere_in_HSE06": {"s": 0.022, "p": 0.021, "d": 0.008}, "isotropic_a_MHz": {"HSE06": 208, "DD-PBE0": 203, "r²SCAN": 203, "PBEsol": 214}, "axial_b_MHz": {"HSE06": 10.4, "DD-PBE0": 10.7, "r²SCAN": 10.2, "PBEsol": 8.68}, "principal_values_in_HSE06_MHz": [229, 198, 198], "axis_of_b_in_HSE06": "-0.60 0.09 0.79", "quadrupole_coupling_eQVzz/h_MHz": {"HSE06": -3.89, "DD-PBE0": -3.88, "r²SCAN": -3.69, "PBEsol": -4.06}, "η_in_HSE06": 0.17}, {"nucleus": "¹⁷O", "count": 1, "place_Å": "-2.96 -0.85 -0.56", "from_the_nearest_atom_with_the_most_spin_Å": 2.04, "neighbours": "4 Al at 1.82 to 2.04 Å", "spin_on_each_atom": {"HSE06": 0.098, "DD-PBE0": 0.1, "r²SCAN": 0.098, "PBEsol": 0.086}, "spin_in_its_sphere_in_HSE06": {"s": 0.017, "p": 0.044}, "isotropic_a_MHz": {"HSE06": -165, "DD-PBE0": -166, "r²SCAN": -167, "PBEsol": -154}, "core's_part_of_a_in_HSE06_MHz": 5.01, "axial_b_MHz": {"HSE06": -9.87, "DD-PBE0": -10.2, "r²SCAN": -9.92, "PBEsol": -8.18}, "principal_values_in_HSE06_MHz": [-184, -155, -155], "axis_of_b_in_HSE06": "0.83 0.55 -0.08", "quadrupole_coupling_eQVzz/h_MHz": {"HSE06": 2.25, "DD-PBE0": 2.22, "r²SCAN": 2.18, "PBEsol": 2.27}, "η_in_HSE06": 0.72}, {"nucleus": "¹⁷O", "count": 1, "place_Å": "-1.43 -1.05 -2.77", "from_the_nearest_atom_with_the_most_spin_Å": 1.87, "neighbours": "4 Al at 1.85 to 1.98 Å", "spin_on_each_atom": {"HSE06": 0.061, "DD-PBE0": 0.062, "r²SCAN": 0.06, "PBEsol": 0.055}, "spin_in_its_sphere_in_HSE06": {"s": 0.01, "p": 0.022}, "isotropic_a_MHz": {"HSE06": -99.0, "DD-PBE0": -97.9, "r²SCAN": -99.5, "PBEsol": -100.0}, "core's_part_of_a_in_HSE06_MHz": 2.11, "axial_b_MHz": {"HSE06": -5.05, "DD-PBE0": -5.25, "r²SCAN": -5.11, "PBEsol": -4.23}, "principal_values_in_HSE06_MHz": [-109, -94.0, -93.9], "axis_of_b_in_HSE06": "0.14 0.60 0.79", "quadrupole_coupling_eQVzz/h_MHz": {"HSE06": 2.21, "DD-PBE0": 2.2, "r²SCAN": 2.12, "PBEsol": 2.13}, "η_in_HSE06": 0.48}, {"nucleus": "¹⁷O", "count": 1, "place_Å": "-2.88 1.74 -0.54", "from_the_nearest_atom_with_the_most_spin_Å": 2.02, "neighbours": "4 Al at 1.85 to 2.02 Å", "spin_on_each_atom": {"HSE06": 0.047, "DD-PBE0": 0.048, "r²SCAN": 0.046, "PBEsol": 0.043}, "spin_in_its_sphere_in_HSE06": {"s": 0.009, "p": 0.023}, "isotropic_a_MHz": {"HSE06": -89.7, "DD-PBE0": -88.7, "r²SCAN": -90.7, "PBEsol": -90.4}, "core's_part_of_a_in_HSE06_MHz": 2.64, "axial_b_MHz": {"HSE06": -5.48, "DD-PBE0": -5.67, "r²SCAN": -5.38, "PBEsol": -4.51}, "principal_values_in_HSE06_MHz": [-101, -84.3, -84.1], "axis_of_b_in_HSE06": "0.71 -0.68 -0.19", "quadrupole_coupling_eQVzz/h_MHz": {"HSE06": 2.41, "DD-PBE0": 2.4, "r²SCAN": 2.33, "PBEsol": 2.33}, "η_in_HSE06": 0.45}, {"nucleus": "¹⁷O", "count": 1, "place_Å": "-1.19 1.86 -2.72", "from_the_nearest_atom_with_the_most_spin_Å": 1.9, "neighbours": "4 Al at 1.86 to 1.99 Å", "spin_on_each_atom": {"HSE06": 0.029, "DD-PBE0": 0.029, "r²SCAN": 0.028, "PBEsol": 0.028}, "spin_in_its_sphere_in_HSE06": {"s": 0.007, "p": 0.013}, "isotropic_a_MHz": {"HSE06": -64.6, "DD-PBE0": -62.8, "r²SCAN": -64.3, "PBEsol": -69.9}, "core's_part_of_a_in_HSE06_MHz": 1.13, "axial_b_MHz": {"HSE06": -3.13, "DD-PBE0": -3.24, "r²SCAN": -3.08, "PBEsol": -2.6}, "principal_values_in_HSE06_MHz": [-70.9, -61.5, -61.4], "axis_of_b_in_HSE06": "0.09 0.71 -0.70", "quadrupole_coupling_eQVzz/h_MHz": {"HSE06": 2.42, "DD-PBE0": 2.41, "r²SCAN": 2.35, "PBEsol": 2.34}, "η_in_HSE06": 0.43}], "agreement_between_methods": {"about": "Each is against HSE06. The overlap is 1 − Σ|s − s′|/Σ(|s| + |s′|) over all atoms, and is 1 where their spins are the same. The counts and the mean are over the shells above that have a principal value of 5 MHz or more in HSE06, and the mean is of the changes' sizes, in the principal value whose axis lies nearest to that of HSE06's largest.", "DD-PBE0": {"overlap_of_the_atoms'_spins": 0.98, "shells_with_the_same_sign_of_a": "8 of 8", "same_strongest_shell": true, "mean_change_in_the_largest_principal_value_percent": 2}, "r²SCAN": {"overlap_of_the_atoms'_spins": 0.98, "shells_with_the_same_sign_of_a": "8 of 8", "same_strongest_shell": true, "mean_change_in_the_largest_principal_value_percent": 2}, "PBEsol": {"overlap_of_the_atoms'_spins": 0.89, "shells_with_the_same_sign_of_a": "8 of 8", "same_strongest_shell": true, "mean_change_in_the_largest_principal_value_percent": 6}}, "host_crystal": {"space_group": "R-3c", "primitive_cell_Å": ["-4.7596 0.0000 0.0000", "2.3798 -4.1219 0.0000", "-2.3798 1.3740 4.3321"], "supercell_matrix": [[-2, -3, -1], [0, 2, -1], [3, 0, -1]], "nearest_image_Å": 12.7}, "run_times": ["a rough start in PBEsol or PBEsol+U, an HSE06 relaxation, and the couplings in HSE06 and then in the three other methods, in VASP (190 atoms): 7,435 s on 16 vCPUs (AMD EPYC)."]}